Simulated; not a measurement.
{"material": "amorphous Be₀.₉Ga₀.₁O₁.₀₅ on GaN", "family": "amorphous insulators on GaN and silicon carbide", "design": {"channel": "GaN", "host": "Be", "guest": "Ga", "share": 0.1, "nitrogen": 0}, "what": "one periodic stack of amorphous Be₀.₉Ga₀.₁O₁.₀₅ and GaN(0001), with two interfaces", "formula": "Be68Ga128H18N120O89", "method": "Quenched from the melt with the learned potential PET-MAD, and partly relaxed in r²SCAN with the channel's inner planes held. The barriers use this stack's line-up, HSE06 edges for the channel, and dielectric-dependent PBE0 edges for the vibrating glass. The channel is two mirrored halves, whose backs are capped with hydrogen and face each other across a gap.", "check_against_measurements": {"summary": "Barriers for holes were compared with 18 photoemission values from three groups, mostly of simple oxides on GaN. A change of insulator within one group's values was 0.63 eV off, against 1.03 eV for predicting no change, but among the metal oxides alone it was hardly better than predicting no change. Barriers for electrons failed the same check (1.6 eV off, no better than no change), and oxynitrides, the interface's own dipole and the other properties are unchecked.", "properties": {"barrier for holes": {"bar": "missed, with an error in a change of 0.63 eV, where 0.5 was allowed and predicting no change gives 1.03", "least_change_taken_as_resolved": "0.65 eV"}}, "failed": {"barrier for electrons": "an error in a change of 1.63 eV, against a bar of 0.50 and 1.60 for predicting no change"}}, "known_limit": "Against 12 measured cases on GaN and SiC, ten of this method's conduction edges were within about 0.8 eV, as often high as low. MgO's was about 3 eV too low, and that of an oxide of Al and Ti 1.5 eV too high. So a change in the barrier for electrons between insulators was no better than predicting none.", "caveats": ["By our own rule, a cell is partly crystallised if its cations' strongest Bragg peak is over half a perfect crystal's. Glassy ones have 0.15 to 0.4 of it, and some lie between.", "The hybrid's gaps of these glasses can miss those of real films by about 2 eV either way. Silica's is 9.9 eV against a measured 8.9 (Afanas'ev and Stesmans, 2000), and MgO's barriers on GaN are 2.3 eV for holes and 0.1 for electrons, against a measured 1.2 and 2.8 (Supardan and colleagues, 2019)."], "quench_ps": 14.7, "partly_crystallised": false, "strongest_bragg_peak_of_the_cations": 0.138, "barriers_ev": {"electrons": 2.584, "holes": 1.708}, "r2scan_gap_at_one_k_point_ev": 2.187, "largest_force_left_ev_angstrom": 0.074, "structure_from_learned_potential": {"lattice_angstrom": [[9.567, 5.524, 0.0], [-9.567, 5.524, 0.0], [0.0, 0.0, 46.257]], "sites_fractional": [["Ga", 0.0038, 0.5099, 0.6082], ["Ga", 0.1719, 0.8415, 0.6055], ["Ga", 0.0045, 0.0032, 0.6079], ["Ga", 0.1741, 0.3407, 0.6077], ["Ga", 0.3407, 0.6753, 0.6043], ["Ga", 0.3363, 0.1692, 0.6052], ["Ga", 0.5072, 0.507, 0.6048], ["Ga", 0.6682, 0.8415, 0.6066], ["Ga", 0.5006, 0.0045, 0.6034], ["Ga", 0.6773, 0.3387, 0.608], ["Ga", 0.8347, 0.6702, 0.6077], ["Ga", 0.833, 0.1697, 0.6073], ["N", 0.1706, 0.6714, 0.5929], ["N", 0.3346, 0.0038, 0.5903], ["N", 0.1679, 0.1724, 0.593], ["N", 0.3379, 0.5045, 0.5922], ["N", 0.5047, 0.8386, 0.5904], ["N", 0.508, 0.338, 0.594], ["N", 0.6728, 0.6761, 0.5928], ["N", 0.8394, 0.006, 0.5935], ["N", 0.67, 0.1724, 0.5921], ["N", 0.8379, 0.5066, 0.5927], ["N", 0.9999, 0.8349, 0.593], ["N", 0.0038, 0.3403, 0.5955], ["Ga", 0.1667, 0.667, 0.5505], ["Ga", 0.3331, 1.0, 0.5493], ["Ga", 0.1662, 0.1672, 0.5508], ["Ga", 0.3335, 0.5, 0.5502], ["Ga", 0.5009, 0.8337, 0.5494], ["Ga", 0.5016, 0.3335, 0.5509], ["Ga", 0.6683, 0.6687, 0.5505], ["Ga", 0.8344, 0.0007, 0.551], ["Ga", 0.6675, 0.1679, 0.5502], ["Ga", 0.8339, 0.501, 0.5508], ["Ga", 0.9994, 0.8333, 0.5508], ["Ga", 0.0006, 0.3346, 0.5516], ["N", 0.0, 0.5, 0.5366], ["N", 0.1667, 0.8333, 0.5366], ["N", 0.0, 0.0, 0.5366], ["N", 0.1667, 0.3333, 0.5366], ["N", 0.3333, 0.6667, 0.5366], ["N", 0.3333, 0.1667, 0.5366], ["N", 0.5, 0.5, 0.5366], ["N", 0.6667, 0.8333, 0.5366], ["N", 0.5, 0.0, 0.5366], ["N", 0.6667, 0.3333, 0.5366], ["N", 0.8333, 0.6667, 0.5366], ["N", 0.8333, 0.1667, 0.5366], ["Ga", 0.0, 0.5, 0.4943], ["Ga", 0.1667, 0.8333, 0.4943], ["Ga", 0.0, 0.0, 0.4943], ["Ga", 0.1667, 0.3333, 0.4943], ["Ga", 0.3333, 0.6667, 0.4943], ["Ga", 0.3333, 0.1667, 0.4943], ["Ga", 0.5, 0.5, 0.4943], ["Ga", 0.6667, 0.8333, 0.4943], ["Ga", 0.5, 0.0, 0.4943], ["Ga", 0.6667, 0.3333, 0.4943], ["Ga", 0.8333, 0.6667, 0.4943], ["Ga", 0.8333, 0.1667, 0.4943], ["N", 0.1667, 0.6667, 0.4804], ["N", 0.3333, 1.0, 0.4804], ["N", 0.1667, 0.1667, 0.4804], ["N", 0.3333, 0.5, 0.4804], ["N", 0.5, 0.8333, 0.4804], ["N", 0.5, 0.3333, 0.4804], ["N", 0.6667, 0.6667, 0.4804], ["N", 0.8333, 1.0, 0.4804], ["N", 0.6667, 0.1667, 0.4804], ["N", 0.8333, 0.5, 0.4804], ["N", 0.0, 0.8333, 0.4804], ["N", 1.0, 0.3333, 0.4804], ["Ga", 0.1667, 0.6667, 0.4381], ["Ga", 0.3333, 1.0, 0.4381], ["Ga", 0.1667, 0.1667, 0.4381], ["Ga", 0.3333, 0.5, 0.4381], ["Ga", 0.5, 0.8333, 0.4381], ["Ga", 0.5, 0.3333, 0.4381], ["Ga", 0.6667, 0.6667, 0.4381], ["Ga", 0.8333, 1.0, 0.4381], ["Ga", 0.6667, 0.1667, 0.4381], ["Ga", 0.8333, 0.5, 0.4381], ["Ga", 0.0, 0.8333, 0.4381], ["Ga", 1.0, 0.3333, 0.4381], ["N", 0.0, 0.5, 0.4243], ["N", 0.1667, 0.8333, 0.4243], ["N", 0.0, 0.0, 0.4243], ["N", 0.1667, 0.3333, 0.4243], ["N", 0.3333, 0.6667, 0.4243], ["N", 0.3333, 0.1667, 0.4243], ["N", 0.5, 0.5, 0.4243], ["N", 0.6667, 0.8333, 0.4243], ["N", 0.5, 0.0, 0.4243], ["N", 0.6667, 0.3333, 0.4243], ["N", 0.8333, 0.6667, 0.4243], ["N", 0.8333, 0.1667, 0.4243], ["Ga", 0.0, 0.5, 0.382], ["Ga", 0.1667, 0.8333, 0.382], ["Ga", 0.0, 0.0, 0.382], ["Ga", 0.1667, 0.3333, 0.382], ["Ga", 0.3333, 0.6667, 0.382], ["Ga", 0.3333, 0.1667, 0.382], ["Ga", 0.5, 0.5, 0.382], ["Ga", 0.6667, 0.8333, 0.382], ["Ga", 0.5, 0.0, 0.382], ["Ga", 0.6667, 0.3333, 0.382], ["Ga", 0.8333, 0.6667, 0.382], ["Ga", 0.8333, 0.1667, 0.382], ["N", 0.1667, 0.6667, 0.3681], ["N", 0.3333, 1.0, 0.3681], ["N", 0.1667, 0.1667, 0.3681], ["N", 0.3333, 0.5, 0.3681], ["N", 0.5, 0.8333, 0.3681], ["N", 0.5, 0.3333, 0.3681], ["N", 0.6667, 0.6667, 0.3681], ["N", 0.8333, 1.0, 0.3681], ["N", 0.6667, 0.1667, 0.3681], ["N", 0.8333, 0.5, 0.3681], ["N", 0.0, 0.8333, 0.3681], ["N", 1.0, 0.3333, 0.3681], ["H", 0.3333, 1.0, 0.3461], ["H", 0.1667, 0.1667, 0.3461], ["H", 0.3333, 0.5, 0.3461], ["H", 0.5, 0.8333, 0.3461], ["H", 0.6667, 0.6667, 0.3461], ["H", 0.6667, 0.1667, 0.3461], ["H", 0.8333, 0.5, 0.3461], ["H", 0.0, 0.8333, 0.3461], ["H", 1.0, 0.3333, 0.3461], ["Ga", 0.0049, 0.493, 0.9985], ["Ga", 0.1759, 0.8322, 0.9955], ["Ga", 0.002, 0.9991, 0.0016], ["Ga", 0.1644, 0.3249, 0.9995], ["Ga", 0.343, 0.6628, 0.9995], ["Ga", 0.3364, 0.1624, 0.0016], ["Ga", 0.5033, 0.4911, 0.9979], ["Ga", 0.6702, 0.8333, 0.0039], ["Ga", 0.5008, 0.9994, 0.0011], ["Ga", 0.6723, 0.3252, 0.9984], ["Ga", 0.8356, 0.6641, 0.007], ["Ga", 0.8329, 0.1594, 0.0003], ["N", 0.1723, 0.6637, 0.0112], ["N", 0.3313, 0.994, 0.0146], ["N", 0.1701, 0.1634, 0.0147], ["N", 0.3361, 0.4918, 0.0128], ["N", 0.5012, 0.832, 0.0146], ["N", 0.5077, 0.3296, 0.0134], ["N", 0.6653, 0.659, 0.0142], ["N", 0.8365, 0.9971, 0.0163], ["N", 0.6696, 0.1628, 0.0152], ["N", 0.8378, 0.4972, 0.0129], ["N", 0.006, 0.8302, 0.0123], ["N", 0.9994, 0.3267, 0.0142], ["Ga", 0.1676, 0.6669, 0.0547], ["Ga", 0.3329, 0.9989, 0.0561], ["Ga", 0.1675, 0.1672, 0.0564], ["Ga", 0.3335, 0.4985, 0.0554], ["Ga", 0.4993, 0.8336, 0.0565], ["Ga", 0.5015, 0.333, 0.0556], ["Ga", 0.6646, 0.6649, 0.0571], ["Ga", 0.8341, 0.0009, 0.0573], ["Ga", 0.667, 0.1661, 0.0564], ["Ga", 0.8337, 0.497, 0.0563], ["Ga", 0.0034, 0.835, 0.0562], ["Ga", 0.9998, 0.3321, 0.056], ["N", 0.0, 0.5, 0.07], ["N", 0.1667, 0.8333, 0.07], ["N", 0.0, 0.0, 0.07], ["N", 0.1667, 0.3333, 0.07], ["N", 0.3333, 0.6667, 0.07], ["N", 0.3333, 0.1667, 0.07], ["N", 0.5, 0.5, 0.07], ["N", 0.6667, 0.8333, 0.07], ["N", 0.5, 0.0, 0.07], ["N", 0.6667, 0.3333, 0.07], ["N", 0.8333, 0.6667, 0.07], ["N", 0.8333, 0.1667, 0.07], ["Ga", 0.0, 0.5, 0.1123], ["Ga", 0.1667, 0.8333, 0.1123], ["Ga", 0.0, 0.0, 0.1123], ["Ga", 0.1667, 0.3333, 0.1123], ["Ga", 0.3333, 0.6667, 0.1123], ["Ga", 0.3333, 0.1667, 0.1123], ["Ga", 0.5, 0.5, 0.1123], ["Ga", 0.6667, 0.8333, 0.1123], ["Ga", 0.5, 0.0, 0.1123], ["Ga", 0.6667, 0.3333, 0.1123], ["Ga", 0.8333, 0.6667, 0.1123], ["Ga", 0.8333, 0.1667, 0.1123], ["N", 0.1667, 0.6667, 0.1261], ["N", 0.3333, 1.0, 0.1261], ["N", 0.1667, 0.1667, 0.1261], ["N", 0.3333, 0.5, 0.1261], ["N", 0.5, 0.8333, 0.1261], ["N", 0.5, 0.3333, 0.1261], ["N", 0.6667, 0.6667, 0.1261], ["N", 0.8333, 1.0, 0.1261], ["N", 0.6667, 0.1667, 0.1261], ["N", 0.8333, 0.5, 0.1261], ["N", 0.0, 0.8333, 0.1261], ["N", 1.0, 0.3333, 0.1261], ["Ga", 0.1667, 0.6667, 0.1684], ["Ga", 0.3333, 1.0, 0.1684], ["Ga", 0.1667, 0.1667, 0.1684], ["Ga", 0.3333, 0.5, 0.1684], ["Ga", 0.5, 0.8333, 0.1684], ["Ga", 0.5, 0.3333, 0.1684], ["Ga", 0.6667, 0.6667, 0.1684], ["Ga", 0.8333, 1.0, 0.1684], ["Ga", 0.6667, 0.1667, 0.1684], ["Ga", 0.8333, 0.5, 0.1684], ["Ga", 0.0, 0.8333, 0.1684], ["Ga", 1.0, 0.3333, 0.1684], ["N", 0.0, 0.5, 0.1823], ["N", 0.1667, 0.8333, 0.1823], ["N", 0.0, 0.0, 0.1823], ["N", 0.1667, 0.3333, 0.1823], ["N", 0.3333, 0.6667, 0.1823], ["N", 0.3333, 0.1667, 0.1823], ["N", 0.5, 0.5, 0.1823], ["N", 0.6667, 0.8333, 0.1823], ["N", 0.5, 0.0, 0.1823], ["N", 0.6667, 0.3333, 0.1823], ["N", 0.8333, 0.6667, 0.1823], ["N", 0.8333, 0.1667, 0.1823], ["Ga", 0.0, 0.5, 0.2246], ["Ga", 0.1667, 0.8333, 0.2246], ["Ga", 0.0, 0.0, 0.2246], ["Ga", 0.1667, 0.3333, 0.2246], ["Ga", 0.3333, 0.6667, 0.2246], ["Ga", 0.3333, 0.1667, 0.2246], ["Ga", 0.5, 0.5, 0.2246], ["Ga", 0.6667, 0.8333, 0.2246], ["Ga", 0.5, 0.0, 0.2246], ["Ga", 0.6667, 0.3333, 0.2246], ["Ga", 0.8333, 0.6667, 0.2246], ["Ga", 0.8333, 0.1667, 0.2246], ["N", 0.1667, 0.6667, 0.2384], ["N", 0.3333, 1.0, 0.2384], ["N", 0.1667, 0.1667, 0.2384], ["N", 0.3333, 0.5, 0.2384], ["N", 0.5, 0.8333, 0.2384], ["N", 0.5, 0.3333, 0.2384], ["N", 0.6667, 0.6667, 0.2384], ["N", 0.8333, 1.0, 0.2384], ["N", 0.6667, 0.1667, 0.2384], ["N", 0.8333, 0.5, 0.2384], ["N", 0.0, 0.8333, 0.2384], ["N", 1.0, 0.3333, 0.2384], ["H", 0.3333, 1.0, 0.2605], ["H", 0.1667, 0.1667, 0.2605], ["H", 0.3333, 0.5, 0.2605], ["H", 0.5, 0.8333, 0.2605], ["H", 0.6667, 0.6667, 0.2605], ["H", 0.6667, 0.1667, 0.2605], ["H", 0.8333, 0.5, 0.2605], ["H", 0.0, 0.8333, 0.2605], ["H", 1.0, 0.3333, 0.2605], ["O", 0.7377, 0.3564, 0.6467], ["Be", 0.2669, 0.6468, 0.7686], ["O", 0.4884, 0.225, 0.8187], ["O", 0.3682, 0.6895, 0.6442], ["Be", 0.5981, 0.2014, 0.7065], ["Be", 0.9311, 0.3778, 0.8991], ["Be", 0.7671, 0.0076, 0.6606], ["O", 0.6873, 0.8279, 0.9648], ["O", 0.1593, 0.6816, 0.6894], ["Be", 0.2401, 0.8478, 0.9216], ["O", 0.6816, 0.4184, 0.7843], ["O", 0.2428, 0.2025, 0.8323], ["Be", 0.8159, 0.1273, 0.9249], ["Be", 0.5006, 0.8444, 0.6543], ["Be", 0.2238, 0.2854, 0.6728], ["Be", 0.247, 0.1927, 0.7087], ["O", 0.4, 0.6636, 0.9615], ["O", 0.2091, 0.037, 0.6905], ["Be", 0.075, 0.3834, 0.9411], ["Be", 0.5545, 0.7038, 0.7814], ["O", 0.5177, 0.4606, 0.9581], ["Be", 0.8191, 0.8117, 0.862], ["Be", 0.185, 0.0525, 0.8339], ["Be", 0.1246, 0.7094, 0.6588], ["Be", 0.7586, 0.2442, 0.6636], ["Be", 0.467, 0.0034, 0.6724], ["Be", 0.543, 0.066, 0.7587], ["Be", 0.5813, 0.6069, 0.8292], ["O", 0.3504, 0.014, 0.9154], ["O", 0.2005, 0.4984, 0.9216], ["O", 0.4996, 0.0399, 0.9626], ["Be", 0.9708, 0.9999, 0.9042], ["Be", 0.0279, 0.8003, 0.8045], ["Be", 0.0892, 0.6332, 0.8006], ["O", 0.1494, 0.311, 0.7678], ["O", 0.8487, 0.9999, 0.6862], ["Be", 0.4031, 0.3074, 0.9465], ["Be", 0.0456, 0.2923, 0.7098], ["O", 0.5608, 0.2067, 0.739], ["O", 0.6172, 0.6139, 0.7935], ["Be", 0.3062, 0.6375, 0.9342], ["O", 0.1389, 0.7751, 0.8945], ["O", 0.9248, 0.8365, 0.7897], ["O", 0.6974, 0.8575, 0.7888], ["O", 0.4814, 0.8937, 0.872], ["Ga", 0.33, 0.7236, 0.7033], ["O", 0.2083, 0.3408, 0.876], ["O", 0.0345, 0.4436, 0.8748], ["Be", 0.2284, 0.8959, 0.7622], ["O", 0.0231, 0.9878, 0.6472], ["Be", 0.2312, 0.2633, 0.9005], ["O", 0.5937, 0.9569, 0.7542], ["Be", 0.8744, 0.0438, 0.7178], ["O", 0.8247, 0.9778, 0.9187], ["Be", 0.6885, 0.299, 0.7628], ["O", 0.8738, 0.5512, 0.695], ["O", 0.1257, 0.9, 0.8316], ["Ga", 0.722, 0.0467, 0.7964], ["O", 0.8458, 0.9277, 0.74], ["O", 0.3602, 0.3004, 0.6851], ["O", 0.6671, 0.1088, 0.9174], ["O", 0.4067, 0.3572, 0.7853], ["O", 0.4731, 0.8804, 0.6876], ["Be", 0.3528, 0.0318, 0.9499], ["O", 0.1081, 0.1276, 0.9143], ["O", 0.5792, 0.6994, 0.918], ["Be", 0.835, 0.6785, 0.6923], ["O", 0.3951, 0.9606, 0.8219], ["O", 0.7697, 0.707, 0.8357], ["Be", 0.5041, 0.9662, 0.8416], ["Be", 0.6986, 0.8798, 0.7538], ["O", 0.8495, 0.4469, 0.9114], ["Be", 0.2793, 0.2914, 0.7646], ["Be", 0.2385, 0.8511, 0.8202], ["Ga", 0.372, 0.5383, 0.6609], ["O", 0.5161, 0.7025, 0.8371], ["Ga", 0.5363, 0.5132, 0.9164], ["O", 0.4878, 0.9735, 0.6415], ["Be", 0.8307, 0.5568, 0.7798], ["O", 0.2886, 0.6175, 0.8714], ["O", 0.1338, 0.2952, 0.9604], ["O", 0.9556, 0.8306, 0.6959], ["O", 0.3781, 0.03, 0.7678], ["O", 0.9329, 0.6172, 0.8072], ["Be", 0.8398, 0.5934, 0.8367], ["O", 0.3793, 0.3375, 0.9152], ["O", 0.3189, 0.7483, 0.7422], ["Be", 0.863, 0.3027, 0.7197], ["Be", 0.3781, 0.7528, 0.8863], ["O", 0.6469, 0.9922, 0.8325], ["Be", 0.8488, 0.5171, 0.7288], ["O", 0.674, 0.6431, 0.6946], ["O", 0.2159, 0.8701, 0.9568], ["O", 0.7214, 0.4342, 0.8415], ["O", 0.7965, 0.6279, 0.6483], ["O", 0.4947, 0.4487, 0.84], ["O", 0.2961, 0.2013, 0.7408], ["O", 0.3581, 0.7824, 0.9181], ["Be", 0.7029, 0.8407, 0.9037], ["Be", 0.5511, 0.7309, 0.9495], ["Ga", 0.4929, 0.9865, 0.9073], ["O", 0.3387, 0.1656, 0.9616], ["Ga", 0.9329, 0.8271, 0.7499], ["Ga", 0.3275, 0.6223, 0.8294], ["O", 0.5674, 0.7265, 0.7434], ["O", 0.5213, 0.5349, 0.6447], ["Be", 0.0206, 0.536, 0.6899], ["Be", 0.8408, 0.5126, 0.6583], ["Be", 0.1729, 0.9951, 0.656], ["Be", 0.4029, 0.1583, 0.7481], ["Be", 0.6554, 0.6035, 0.6622], ["O", 0.9764, 0.0134, 0.9631], ["O", 0.7158, 0.8548, 0.8716], ["Be", 0.8189, 0.97, 0.954], ["O", 0.0114, 0.4063, 0.7028], ["O", 0.9249, 0.6348, 0.8672], ["O", 0.9505, 0.8787, 0.883], ["Be", 0.6118, 0.8532, 0.8499], ["Be", 0.854, 0.4007, 0.9433], ["O", 0.9007, 0.1664, 0.7902], ["O", 0.9988, 0.4632, 0.9597], ["Be", 0.1843, 0.4625, 0.887], ["O", 0.8248, 0.3831, 0.7439], ["O", 0.1263, 0.2272, 0.6989], ["Be", 0.4028, 0.3053, 0.8192], ["O", 0.223, 0.4338, 0.8215], ["O", 0.3073, 0.1276, 0.6428], ["Be", 0.1525, 0.4133, 0.7915], ["O", 0.1862, 0.6873, 0.831], ["O", 0.1286, 0.5382, 0.7822], ["Be", 0.4726, 0.8001, 0.7531], ["O", 0.6584, 0.5085, 0.8901], ["Be", 0.5596, 0.6575, 0.7126], ["O", 0.6554, 0.8656, 0.6461], ["O", 0.1619, 0.7973, 0.7882], ["O", 0.8045, 0.1515, 0.6468], ["Be", 0.3752, 0.1774, 0.6734], ["O", 0.4823, 0.1368, 0.6845], ["Be", 0.7723, 0.7731, 0.8021], ["O", 0.0028, 0.5594, 0.6478], ["Be", 0.561, 0.4611, 0.7842], ["Be", 0.6412, 0.3392, 0.8158], ["O", 0.1664, 0.8486, 0.6454], ["O", 0.4069, 0.6037, 0.6983], ["O", 0.6316, 0.1573, 0.7865], ["Be", 0.087, 0.1483, 0.9467], ["O", 0.9404, 0.2769, 0.9207], ["O", 0.7145, 0.3057, 0.9605], ["Be", 0.8075, 0.5207, 0.8898], ["Be", 0.941, 0.9407, 0.6761], ["Be", 0.2207, 0.3252, 0.8438], ["O", 0.2154, 0.3756, 0.6478], ["O", 0.7839, 0.1006, 0.9621], ["Be", 0.6066, 0.446, 0.8587], ["Be", 0.1092, 0.9109, 0.7077], ["O", 0.7408, 0.2308, 0.6966], ["O", 0.8528, 0.6297, 0.7495], ["O", 0.4035, 0.6889, 0.7859], ["Be", 0.4645, 0.0938, 0.8016], ["O", 0.9215, 0.1926, 0.7314], ["Be", 0.6547, 0.1424, 0.9514], ["Be", 0.0186, 0.788, 0.8811], ["O", 0.119, 0.8909, 0.7402], ["Ga", 0.1047, 0.628, 0.8685], ["Be", 0.9864, 0.2125, 0.7636]]}, "structure_after_r2scan": {"lattice_angstrom": [[9.567, 5.524, 0.0], [-9.567, 5.524, 0.0], [0.0, 0.0, 46.257]], "sites_fractional": [["Ga", 0.9995, 0.5085, 0.608], ["Ga", 0.1686, 0.8401, 0.6056], ["Ga", 0.0003, 0.0012, 0.6076], ["Ga", 0.17, 0.3391, 0.6074], ["Ga", 0.3368, 0.6732, 0.6042], ["Ga", 0.3319, 0.1671, 0.6053], ["Ga", 0.5032, 0.5052, 0.6048], ["Ga", 0.664, 0.8395, 0.6065], ["Ga", 0.4975, 0.0029, 0.6033], ["Ga", 0.6732, 0.3368, 0.6079], ["Ga", 0.8306, 0.6685, 0.6078], ["Ga", 0.8297, 0.1685, 0.6073], ["N", 0.1672, 0.6702, 0.5929], ["N", 0.3314, 0.0025, 0.5904], ["N", 0.1641, 0.1709, 0.5929], ["N", 0.3346, 0.5029, 0.5921], ["N", 0.5011, 0.8369, 0.5903], ["N", 0.5039, 0.3362, 0.5941], ["N", 0.6691, 0.6743, 0.5928], ["N", 0.8354, 0.0044, 0.5935], ["N", 0.667, 0.171, 0.592], ["N", 0.8339, 0.5052, 0.5926], ["N", 0.9969, 0.8333, 0.593], ["N", 0.0002, 0.3392, 0.5953], ["Ga", 0.1663, 0.6671, 0.5506], ["Ga", 0.3328, 0.9999, 0.5494], ["Ga", 0.1657, 0.167, 0.5508], ["Ga", 0.3332, 0.5, 0.5502], ["Ga", 0.5006, 0.8337, 0.5494], ["Ga", 0.5012, 0.3333, 0.551], ["Ga", 0.668, 0.6686, 0.5506], ["Ga", 0.834, 0.0006, 0.5511], ["Ga", 0.6671, 0.1678, 0.5503], ["Ga", 0.8334, 0.5009, 0.5508], ["Ga", 0.999, 0.833, 0.5509], ["Ga", 0.0001, 0.3344, 0.5516], ["N", 0.0, 0.5, 0.5366], ["N", 0.1667, 0.8333, 0.5366], ["N", 0.0, 0.0, 0.5366], ["N", 0.1667, 0.3333, 0.5366], ["N", 0.3333, 0.6667, 0.5366], ["N", 0.3333, 0.1667, 0.5366], ["N", 0.5, 0.5, 0.5366], ["N", 0.6667, 0.8333, 0.5366], ["N", 0.5, 0.0, 0.5366], ["N", 0.6667, 0.3333, 0.5366], ["N", 0.8333, 0.6667, 0.5366], ["N", 0.8333, 0.1667, 0.5366], ["Ga", 0.0, 0.5, 0.4943], ["Ga", 0.1667, 0.8333, 0.4943], ["Ga", 0.0, 0.0, 0.4943], ["Ga", 0.1667, 0.3333, 0.4943], ["Ga", 0.3333, 0.6667, 0.4943], ["Ga", 0.3333, 0.1667, 0.4943], ["Ga", 0.5, 0.5, 0.4943], ["Ga", 0.6667, 0.8333, 0.4943], ["Ga", 0.5, 0.0, 0.4943], ["Ga", 0.6667, 0.3333, 0.4943], ["Ga", 0.8333, 0.6667, 0.4943], ["Ga", 0.8333, 0.1667, 0.4943], ["N", 0.1667, 0.6667, 0.4804], ["N", 0.3333, 1.0, 0.4804], ["N", 0.1667, 0.1667, 0.4804], ["N", 0.3333, 0.5, 0.4804], ["N", 0.5, 0.8333, 0.4804], ["N", 0.5, 0.3333, 0.4804], ["N", 0.6667, 0.6667, 0.4804], ["N", 0.8333, 1.0, 0.4804], ["N", 0.6667, 0.1667, 0.4804], ["N", 0.8333, 0.5, 0.4804], ["N", 0.0, 0.8333, 0.4804], ["N", 1.0, 0.3333, 0.4804], ["Ga", 0.1667, 0.6667, 0.4381], ["Ga", 0.3333, 1.0, 0.4381], ["Ga", 0.1667, 0.1667, 0.4381], ["Ga", 0.3333, 0.5, 0.4381], ["Ga", 0.5, 0.8333, 0.4381], ["Ga", 0.5, 0.3333, 0.4381], ["Ga", 0.6667, 0.6667, 0.4381], ["Ga", 0.8333, 1.0, 0.4381], ["Ga", 0.6667, 0.1667, 0.4381], ["Ga", 0.8333, 0.5, 0.4381], ["Ga", 0.0, 0.8333, 0.4381], ["Ga", 1.0, 0.3333, 0.4381], ["N", 0.0, 0.5, 0.4243], ["N", 0.1667, 0.8333, 0.4243], ["N", 0.0, 0.0, 0.4243], ["N", 0.1667, 0.3333, 0.4243], ["N", 0.3333, 0.6667, 0.4243], ["N", 0.3333, 0.1667, 0.4243], ["N", 0.5, 0.5, 0.4243], ["N", 0.6667, 0.8333, 0.4243], ["N", 0.5, 0.0, 0.4243], ["N", 0.6667, 0.3333, 0.4243], ["N", 0.8333, 0.6667, 0.4243], ["N", 0.8333, 0.1667, 0.4243], ["Ga", 0.0, 0.5, 0.382], ["Ga", 0.1667, 0.8333, 0.382], ["Ga", 0.0, 0.0, 0.382], ["Ga", 0.1667, 0.3333, 0.382], ["Ga", 0.3333, 0.6667, 0.382], ["Ga", 0.3333, 0.1667, 0.382], ["Ga", 0.5, 0.5, 0.382], ["Ga", 0.6667, 0.8333, 0.382], ["Ga", 0.5, 0.0, 0.382], ["Ga", 0.6667, 0.3333, 0.382], ["Ga", 0.8333, 0.6667, 0.382], ["Ga", 0.8333, 0.1667, 0.382], ["N", 0.1667, 0.6667, 0.3681], ["N", 0.3333, 1.0, 0.3681], ["N", 0.1667, 0.1667, 0.3681], ["N", 0.3333, 0.5, 0.3681], ["N", 0.5, 0.8333, 0.3681], ["N", 0.5, 0.3333, 0.3681], ["N", 0.6667, 0.6667, 0.3681], ["N", 0.8333, 1.0, 0.3681], ["N", 0.6667, 0.1667, 0.3681], ["N", 0.8333, 0.5, 0.3681], ["N", 0.0, 0.8333, 0.3681], ["N", 1.0, 0.3333, 0.3681], ["H", 0.3333, 1.0, 0.3461], ["H", 0.1667, 0.1667, 0.3461], ["H", 0.3333, 0.5, 0.3461], ["H", 0.5, 0.8333, 0.3461], ["H", 0.6667, 0.6667, 0.3461], ["H", 0.6667, 0.1667, 0.3461], ["H", 0.8333, 0.5, 0.3461], ["H", 0.0, 0.8333, 0.3461], ["H", 1.0, 0.3333, 0.3461], ["Ga", 0.0019, 0.494, 0.9986], ["Ga", 0.1727, 0.8332, 0.9958], ["Ga", 0.9986, 0.9996, 0.001], ["Ga", 0.161, 0.3257, 0.9992], ["Ga", 0.3401, 0.6638, 0.9995], ["Ga", 0.3337, 0.1639, 0.0015], ["Ga", 0.5003, 0.4917, 0.9977], ["Ga", 0.6674, 0.8336, 0.0036], ["Ga", 0.4977, 0.0002, 0.001], ["Ga", 0.6697, 0.3261, 0.9987], ["Ga", 0.8332, 0.6646, 0.0069], ["Ga", 0.8295, 0.1597, 0.0002], ["N", 0.1698, 0.6646, 0.0114], ["N", 0.3291, 0.9956, 0.0147], ["N", 0.1668, 0.164, 0.0144], ["N", 0.3336, 0.4925, 0.0127], ["N", 0.4991, 0.833, 0.0145], ["N", 0.5053, 0.3308, 0.0134], ["N", 0.6628, 0.6597, 0.0141], ["N", 0.8338, 0.9975, 0.0162], ["N", 0.6668, 0.1632, 0.0153], ["N", 0.8353, 0.4979, 0.0131], ["N", 0.0034, 0.8315, 0.0124], ["N", 0.9967, 0.3274, 0.0141], ["Ga", 0.1674, 0.667, 0.0547], ["Ga", 0.3327, 0.9993, 0.0561], ["Ga", 0.1671, 0.1672, 0.0562], ["Ga", 0.333, 0.4984, 0.0553], ["Ga", 0.499, 0.8339, 0.0564], ["Ga", 0.5012, 0.3332, 0.0556], ["Ga", 0.6642, 0.665, 0.0569], ["Ga", 0.8339, 0.0011, 0.0571], ["Ga", 0.6668, 0.166, 0.0564], ["Ga", 0.8335, 0.4972, 0.0563], ["Ga", 0.0032, 0.8354, 0.0561], ["Ga", 0.9994, 0.332, 0.0558], ["N", 0.0, 0.5, 0.07], ["N", 0.1667, 0.8333, 0.07], ["N", 0.0, 0.0, 0.07], ["N", 0.1667, 0.3333, 0.07], ["N", 0.3333, 0.6667, 0.07], ["N", 0.3333, 0.1667, 0.07], ["N", 0.5, 0.5, 0.07], ["N", 0.6667, 0.8333, 0.07], ["N", 0.5, 0.0, 0.07], ["N", 0.6667, 0.3333, 0.07], ["N", 0.8333, 0.6667, 0.07], ["N", 0.8333, 0.1667, 0.07], ["Ga", 0.0, 0.5, 0.1123], ["Ga", 0.1667, 0.8333, 0.1123], ["Ga", 0.0, 0.0, 0.1123], ["Ga", 0.1667, 0.3333, 0.1123], ["Ga", 0.3333, 0.6667, 0.1123], ["Ga", 0.3333, 0.1667, 0.1123], ["Ga", 0.5, 0.5, 0.1123], ["Ga", 0.6667, 0.8333, 0.1123], ["Ga", 0.5, 0.0, 0.1123], ["Ga", 0.6667, 0.3333, 0.1123], ["Ga", 0.8333, 0.6667, 0.1123], ["Ga", 0.8333, 0.1667, 0.1123], ["N", 0.1667, 0.6667, 0.1261], ["N", 0.3333, 1.0, 0.1261], ["N", 0.1667, 0.1667, 0.1261], ["N", 0.3333, 0.5, 0.1261], ["N", 0.5, 0.8333, 0.1261], ["N", 0.5, 0.3333, 0.1261], ["N", 0.6667, 0.6667, 0.1261], ["N", 0.8333, 1.0, 0.1261], ["N", 0.6667, 0.1667, 0.1261], ["N", 0.8333, 0.5, 0.1261], ["N", 0.0, 0.8333, 0.1261], ["N", 1.0, 0.3333, 0.1261], ["Ga", 0.1667, 0.6667, 0.1684], ["Ga", 0.3333, 1.0, 0.1684], ["Ga", 0.1667, 0.1667, 0.1684], ["Ga", 0.3333, 0.5, 0.1684], ["Ga", 0.5, 0.8333, 0.1684], ["Ga", 0.5, 0.3333, 0.1684], ["Ga", 0.6667, 0.6667, 0.1684], ["Ga", 0.8333, 1.0, 0.1684], ["Ga", 0.6667, 0.1667, 0.1684], ["Ga", 0.8333, 0.5, 0.1684], ["Ga", 0.0, 0.8333, 0.1684], ["Ga", 1.0, 0.3333, 0.1684], ["N", 0.0, 0.5, 0.1823], ["N", 0.1667, 0.8333, 0.1823], ["N", 0.0, 0.0, 0.1823], ["N", 0.1667, 0.3333, 0.1823], ["N", 0.3333, 0.6667, 0.1823], ["N", 0.3333, 0.1667, 0.1823], ["N", 0.5, 0.5, 0.1823], ["N", 0.6667, 0.8333, 0.1823], ["N", 0.5, 0.0, 0.1823], ["N", 0.6667, 0.3333, 0.1823], ["N", 0.8333, 0.6667, 0.1823], ["N", 0.8333, 0.1667, 0.1823], ["Ga", 0.0, 0.5, 0.2246], ["Ga", 0.1667, 0.8333, 0.2246], ["Ga", 0.0, 0.0, 0.2246], ["Ga", 0.1667, 0.3333, 0.2246], ["Ga", 0.3333, 0.6667, 0.2246], ["Ga", 0.3333, 0.1667, 0.2246], ["Ga", 0.5, 0.5, 0.2246], ["Ga", 0.6667, 0.8333, 0.2246], ["Ga", 0.5, 0.0, 0.2246], ["Ga", 0.6667, 0.3333, 0.2246], ["Ga", 0.8333, 0.6667, 0.2246], ["Ga", 0.8333, 0.1667, 0.2246], ["N", 0.1667, 0.6667, 0.2384], ["N", 0.3333, 1.0, 0.2384], ["N", 0.1667, 0.1667, 0.2384], ["N", 0.3333, 0.5, 0.2384], ["N", 0.5, 0.8333, 0.2384], ["N", 0.5, 0.3333, 0.2384], ["N", 0.6667, 0.6667, 0.2384], ["N", 0.8333, 1.0, 0.2384], ["N", 0.6667, 0.1667, 0.2384], ["N", 0.8333, 0.5, 0.2384], ["N", 0.0, 0.8333, 0.2384], ["N", 1.0, 0.3333, 0.2384], ["H", 0.3333, 1.0, 0.2605], ["H", 0.1667, 0.1667, 0.2605], ["H", 0.3333, 0.5, 0.2605], ["H", 0.5, 0.8333, 0.2605], ["H", 0.6667, 0.6667, 0.2605], ["H", 0.6667, 0.1667, 0.2605], ["H", 0.8333, 0.5, 0.2605], ["H", 0.0, 0.8333, 0.2605], ["H", 1.0, 0.3333, 0.2605], ["O", 0.7297, 0.3532, 0.6467], ["Be", 0.2512, 0.6438, 0.7685], ["O", 0.4732, 0.2228, 0.819], ["O", 0.3615, 0.6865, 0.644], ["Be", 0.5828, 0.1942, 0.7063], ["Be", 0.9208, 0.3809, 0.8992], ["Be", 0.7577, 0.0046, 0.6604], ["O", 0.6808, 0.8279, 0.9645], ["O", 0.1481, 0.6757, 0.6894], ["Be", 0.2289, 0.8493, 0.9216], ["O", 0.6654, 0.4143, 0.784], ["O", 0.2257, 0.2018, 0.8322], ["Be", 0.8069, 0.1297, 0.9247], ["Be", 0.4922, 0.8407, 0.6541], ["Be", 0.2106, 0.2823, 0.6726], ["Be", 0.2332, 0.1906, 0.7086], ["O", 0.393, 0.6669, 0.9613], ["O", 0.1952, 0.0329, 0.6904], ["Be", 0.0676, 0.3856, 0.9411], ["Be", 0.5383, 0.6991, 0.7817], ["O", 0.5089, 0.4623, 0.9577], ["Be", 0.8055, 0.811, 0.8618], ["Be", 0.1643, 0.0507, 0.8333], ["Be", 0.1148, 0.7048, 0.6588], ["Be", 0.7489, 0.24, 0.6635], ["Be", 0.455, 0.9981, 0.672], ["Be", 0.5251, 0.0613, 0.7587], ["Be", 0.5644, 0.6031, 0.8292], ["O", 0.3403, 0.0161, 0.916], ["O", 0.1918, 0.5002, 0.9217], ["O", 0.4924, 0.0416, 0.9627], ["Be", 0.9597, 0.0009, 0.904], ["Be", 0.0106, 0.7974, 0.8044], ["Be", 0.0734, 0.6309, 0.8006], ["O", 0.133, 0.308, 0.7679], ["O", 0.8376, 0.9958, 0.6861], ["Be", 0.3947, 0.309, 0.9461], ["Be", 0.0307, 0.2865, 0.71], ["O", 0.5437, 0.2018, 0.7386], ["O", 0.6012, 0.6089, 0.7935], ["Be", 0.2967, 0.6401, 0.9342], ["O", 0.1251, 0.7761, 0.895], ["O", 0.9077, 0.8316, 0.7892], ["O", 0.6814, 0.8527, 0.789], ["O", 0.4645, 0.8981, 0.8724], ["Ga", 0.3193, 0.7189, 0.7031], ["O", 0.1968, 0.3439, 0.876], ["O", 0.0231, 0.4459, 0.875], ["Be", 0.2108, 0.8955, 0.7626], ["O", 0.0117, 0.9817, 0.6471], ["Be", 0.2202, 0.266, 0.9003], ["O", 0.5767, 0.9527, 0.7545], ["Be", 0.8577, 0.0375, 0.7178], ["O", 0.8144, 0.9806, 0.9184], ["Be", 0.6714, 0.2945, 0.7626], ["O", 0.8632, 0.5474, 0.6952], ["O", 0.1077, 0.8985, 0.8312], ["Ga", 0.704, 0.0423, 0.7958], ["O", 0.8281, 0.9217, 0.74], ["O", 0.347, 0.2964, 0.6848], ["O", 0.6581, 0.112, 0.9176], ["O", 0.3899, 0.3533, 0.7854], ["O", 0.4618, 0.8754, 0.6873], ["Be", 0.3438, 0.0331, 0.9502], ["O", 0.0972, 0.1291, 0.9139], ["O", 0.5696, 0.7033, 0.9174], ["Be", 0.8235, 0.6734, 0.6928], ["O", 0.3785, 0.9578, 0.8217], ["O", 0.7555, 0.7057, 0.8357], ["Be", 0.4877, 0.9654, 0.8417], ["Be", 0.6826, 0.8739, 0.7542], ["O", 0.8399, 0.4505, 0.9119], ["Be", 0.2624, 0.2877, 0.7647], ["Be", 0.2217, 0.8501, 0.8201], ["Ga", 0.3643, 0.535, 0.6609], ["O", 0.502, 0.7007, 0.8368], ["Ga", 0.5249, 0.516, 0.916], ["O", 0.4816, 0.9708, 0.6413], ["Be", 0.8139, 0.5537, 0.7799], ["O", 0.2767, 0.6208, 0.8714], ["O", 0.1256, 0.2956, 0.9602], ["O", 0.9427, 0.8259, 0.6959], ["O", 0.361, 0.0277, 0.7678], ["O", 0.9164, 0.614, 0.8071], ["Be", 0.8247, 0.5915, 0.8368], ["O", 0.3686, 0.339, 0.9149], ["O", 0.3045, 0.7422, 0.7418], ["Be", 0.8466, 0.2954, 0.7195], ["Be", 0.3639, 0.7564, 0.8864], ["O", 0.6286, 0.9887, 0.832], ["Be", 0.8338, 0.5111, 0.7288], ["O", 0.6623, 0.637, 0.6948], ["O", 0.2074, 0.8726, 0.9572], ["O", 0.7061, 0.4317, 0.8415], ["O", 0.7871, 0.6241, 0.6483], ["O", 0.479, 0.4461, 0.8402], ["O", 0.2806, 0.1991, 0.7406], ["O", 0.3453, 0.7839, 0.9184], ["Be", 0.6919, 0.8444, 0.903], ["Be", 0.5438, 0.733, 0.9492], ["Ga", 0.4835, 0.9906, 0.9076], ["O", 0.3319, 0.168, 0.9616], ["Ga", 0.9158, 0.8214, 0.7495], ["Ga", 0.3127, 0.622, 0.8297], ["O", 0.5527, 0.722, 0.7435], ["O", 0.5133, 0.5322, 0.6446], ["Be", 0.009, 0.5322, 0.6909], ["Be", 0.8324, 0.5097, 0.6579], ["Be", 0.1614, 0.9897, 0.656], ["Be", 0.3866, 0.1549, 0.7478], ["Be", 0.6464, 0.5996, 0.6622], ["O", 0.9688, 0.0136, 0.9627], ["O", 0.704, 0.8579, 0.8708], ["Be", 0.8108, 0.9714, 0.9537], ["O", 0.9957, 0.3997, 0.7028], ["O", 0.9111, 0.6342, 0.8673], ["O", 0.9352, 0.877, 0.8834], ["Be", 0.6013, 0.8518, 0.8482], ["Be", 0.8474, 0.4016, 0.9434], ["O", 0.8834, 0.1613, 0.7902], ["O", 0.9927, 0.4655, 0.9599], ["Be", 0.1735, 0.4658, 0.8871], ["O", 0.8076, 0.3757, 0.7435], ["O", 0.1128, 0.2241, 0.6985], ["Be", 0.3866, 0.3019, 0.8194], ["O", 0.2081, 0.4338, 0.8215], ["O", 0.2948, 0.1229, 0.6426], ["Be", 0.1369, 0.4114, 0.7915], ["O", 0.1709, 0.6865, 0.8308], ["O", 0.1123, 0.536, 0.782], ["Be", 0.4562, 0.7949, 0.7537], ["O", 0.6465, 0.5094, 0.8898], ["Be", 0.5472, 0.6524, 0.7129], ["O", 0.6474, 0.8625, 0.6459], ["O", 0.1449, 0.795, 0.7882], ["O", 0.7972, 0.149, 0.6467], ["Be", 0.3605, 0.1717, 0.6735], ["O", 0.4676, 0.1303, 0.6841], ["Be", 0.7572, 0.7699, 0.802], ["O", 0.9935, 0.5576, 0.6473], ["Be", 0.5442, 0.4564, 0.7842], ["Be", 0.6264, 0.3358, 0.8158], ["O", 0.1593, 0.8451, 0.6455], ["O", 0.3956, 0.5985, 0.6984], ["O", 0.6142, 0.1541, 0.7863], ["Be", 0.0784, 0.1491, 0.9464], ["O", 0.9304, 0.2804, 0.921], ["O", 0.7088, 0.3067, 0.9607], ["Be", 0.7953, 0.5215, 0.89], ["Be", 0.9298, 0.9366, 0.6759], ["Be", 0.2069, 0.3264, 0.8438], ["O", 0.2068, 0.3734, 0.6475], ["O", 0.7761, 0.1006, 0.9622], ["Be", 0.5919, 0.444, 0.8587], ["Be", 0.0961, 0.9078, 0.7079], ["O", 0.7251, 0.2213, 0.6964], ["O", 0.8368, 0.6238, 0.7493], ["O", 0.3886, 0.6871, 0.7857], ["Be", 0.4488, 0.0919, 0.8018], ["O", 0.9061, 0.1865, 0.7314], ["Be", 0.6473, 0.144, 0.9516], ["Be", 0.0041, 0.7871, 0.8815], ["O", 0.1032, 0.8883, 0.7403], ["Ga", 0.0914, 0.6298, 0.8684], ["Be", 0.9698, 0.2088, 0.7638]]}, "definitions": "The barrier for holes is the channel's valence edge less the insulator's, and that for electrons is the insulator's conduction edge less the channel's. By our own rule, the glass's valence edge passes over one filled level for every 20 anions, which in oxides usually puts it 0.2 to 0.7 eV under the highest, and with nitrogen can put it further. Its conduction edge passes over up to as many empty levels that are spread over fewer than ten atoms.", "run_times": ["r²SCAN and HSE06 on the channel's crystal (4 atoms): 11 s on 16 vCPUs (Intel Xeon).", "melt, quench and vibrations of the glass with PET-MAD, 6 runs (156 atoms): 3,368 to 5,011 s each on 4 vCPUs (AMD EPYC).", "r²SCAN relaxation of the glass in the DFT code, 6 runs (156 atoms): 132 to 543 s each on 16 vCPUs (AMD EPYC, Intel Xeon).", "levels of the glass in the DFT code, once with HSE06 and twice with dielectric-dependent PBE0, 6 runs (156 atoms): 239 to 537 s each on 16 vCPUs (AMD EPYC, Intel Xeon).", "melt and quench of the insulator on the channel with PET-MAD, 10 runs (333 atoms): 905 to 2,586 s each on 16 vCPUs (AMD EPYC, Intel Xeon).", "r²SCAN relaxation of the stack in the DFT code, 10 runs (423 atoms): 280 to 641 s each on 16 vCPUs (AMD EPYC, Intel Xeon)."]}